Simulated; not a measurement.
{"formula": "Ba4Cu3O6Se", "space_group": "Im-3m", "property": "relaxed structure and formation energy", "method": {"name": "r²SCAN", "program": "dft", "known_error": "On oxides and halides in our tests, it missed measured formation enthalpies by 0.07 eV per atom and volumes by 1% on average. Its competing phases and elements may have used any of our builds. Put on one zero, their energies agreed within 0.13 meV per atom in nine of ten, but about one magnetic run in fifty ended in another state."}, "notes": ["A learned potential took the relaxation's first steps, and DFT finished it. No distortion of lower symmetry was looked for, except any that an order of spins or orbitals brings, so the crystal may be unstable against one.", "The hull is built from a list of measured and predicted phases of these elements, in the same method. Most of those were relaxed by a learned potential and then loosely by DFT, which in a few left the potential's cell as it was.", "In our tests the cohesive energies of 22 transition metals missed by 0.4 eV per atom on average, and a compound carries its elements' errors in proportion.", "The states at the Fermi level are averaged over about 0.1 eV.", "The formation energy is relative to bcc Ba, fcc Cu, O₂ molecules and trigonal Se.", "Our list of phases has no other structure of this formula, so none was compared.", "The relaxed crystal is itself among the listed phases, one from the Materials Project.", "r²SCAN binds monovalent Cu in oxides too weakly against divalent Cu and the metal, by about 0.1 eV for each Cu atom in our test against measurement. So it makes Cu₂O unstable against CuO and Cu, though the real one is stable."], "structure": {"cell": {"a": 7.844}, "sites": [["Ba", "8c", 0.25, 0.25, 0.25], ["Cu", "6b", 0, 0.5, 0.5], ["O", "12d", 0.25, 0, 0.5], ["Se", "2a", 0, 0, 0]], "relaxed_in": "r²SCAN", "before_relaxation": {"source": "a calculated one from the Materials Project", "space_group": "Im-3m", "cell": {"a": 7.938}, "sites": [["Ba", "8c", 0.25, 0.25, 0.25], ["Cu", "6b", 0, 0.5, 0.5], ["O", "12d", 0.25, 0, 0.5], ["Se", "2a", 0, 0, 0]]}}, "values": {"formation_energy_eV_per_atom": -1.937, "energy_above_hull_meV_per_atom": 9, "cohesive_energy_eV_per_atom": 4.75, "band_gap_eV": 0.0, "states_at_fermi_level_per_eV_per_atom": 0.16, "unenhanced_sommerfeld_coefficient_mJ_per_K2_per_mol_of_atoms": 0.37, "density_g_per_cm3": 6.29, "volume_Å3_per_atom": 17.24, "magnetic_order": "none", "dimensions_of_bonding": 3, "is_polar": false, "nearest_neighbours_Å": {"Cu–O": 1.96, "Ba–O": 2.77, "Ba–Se": 3.4}, "neighbours": {"Ba": "6 O at 2.77 Å, 6 Cu at 3.40 Å and 2 Se at 3.40 Å [BaO₆Se₂ hexagonal bipyramid]", "Cu": "4 O at 1.96 Å [CuO₄ square]", "O": "2 Cu at 1.96 Å (180° apart) and 4 Ba at 2.77 Å", "Se": "8 Ba at 3.40 Å"}, "shortest_distances_of_other_pairs_Å": {"Ba–Ba": 3.92, "Cu–Cu": 3.92}, "lowest_mixture_of_other_formulas": [{"formula": "Ba2CuO3", "space_group": "Immm", "share_of_atoms": 0.643, "formation_energy_eV_per_atom": -2.188, "structure_is_from": "the Materials Project"}, {"formula": "BaSeO3", "space_group": "P2_1/m", "share_of_atoms": 0.179, "formation_energy_eV_per_atom": -2.066, "structure_is_from": "the Materials Project"}, {"formula": "Cu", "share_of_atoms": 0.107}, {"formula": "BaSe", "space_group": "Fm-3m", "share_of_atoms": 0.071, "formation_energy_eV_per_atom": -2.389, "structure_is_from": "the Materials Project"}], "energy_above_that_mixture_meV_per_atom": 9}, "notes_on_the_results": {"notes": ["Through its 6 O and 2 Se, Ba shares faces with 6 Ba, edges with 6 Cu, and corners with 14 Ba. Through its 4 O, Cu shares edges with 8 Ba, and corners with 4 Cu (Cu–O–Cu 180°).", "No lower state came from starting with parallel spins."]}, "run_times": {"relaxation_and_ground_state": ["The learned potential PET-MAD, first guess at the structure, which DFT may not use (14 atoms): 11 s on 4 vCPUs (Intel Xeon).", "r²SCAN single point, 5 runs (14 atoms): from 7 s (32 k-points, spin-polarised) to 13 s (8×8×8 k-mesh) on 4 vCPUs (AMD EPYC), summing to 49 s.", "r²SCAN relaxation (14 atoms, 6×6×6 k-mesh, 4 steps): 6 s on 16 vCPUs (AMD EPYC).", "r²SCAN single point with band energies (14 atoms, 6×6×6 k-mesh, bands at 50 k-points): 15 s on 4 vCPUs (AMD EPYC).", "Together these used 6.6 vCPU-minutes."]}}